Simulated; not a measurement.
{"formula": "Ir", "space_group": "Fm-3m", "property": "relaxed structure and ground state", "method": {"name": "MS2", "program": "VASP 6.6.1", "in_general": "The crystal is relaxed with density functional theory in VASP, a plane-wave PAW code, using MS2, a meta-GGA functional, with spin. DFT starts from a learned potential's guess (PET-MAD or PET-OMat) where that lies near the starting structure, and from the starting structure too where the guess goes far. A few collinear magnetic orders are tried wherever a moment survives, and the relaxation keeps the starting symmetry unless such an order lowers it. All this is at 0 K, for perfectly ordered crystals, without zero-point energy, spin–orbit coupling, a Hubbard U or long-range dispersion forces. VASP gives the energies, forces and stresses, and our own optimiser moves the atoms and the cell, with the stress corrected for the finite cutoff. In our tests, runs on one structure settled in states up to 0.17 eV per atom apart, and volumes were up to 8% too small."}, "structure": {"cell": {"a": 3.82}, "sites": [["Ir", "4a", 0, 0, 0]], "relaxed_in": "MS2", "starting_structure": "a measured one from the Crystallography Open Database", "before_relaxation": {"space_group": "Fm-3m", "cell": {"a": 3.839}, "sites": [["Ir", "4a", 0, 0, 0]]}}, "values": {"volume_Å3_per_atom": 13.93, "density_g_per_cm3": 22.91, "formation_energy_eV_per_atom": 0.0, "band_gap_eV": 0.0, "magnetic_order": "none"}, "measured": ["Measured at an unlisted temperature: a = 3.839 Å (Wyckoff, Crystal Structures, volume 1, 1963; COD 9008470). The relaxed volume is 1.5% smaller."], "notes_on_the_results": {"notes": ["Relaxed Ir: space group Fm-3m, 1 atom in the primitive cell, 13.93 Å³ per atom, 22.91 g/cm³", "Neighbours: Ir has 12 Ir at 2.70 Å [cuboctahedron].", "Formation energy: 0.000 eV per atom, from fcc Ir (space group Fm-3m).", "Magnetism: no moments. No lower state came from starting with parallel or opposed spins.", "Band gap (MS2): none, so it is a metal. The density of states at the Fermi level, averaged over about 0.1 eV, is 0.88 per eV per atom."]}, "run_times": {"this_calculation": ["VASP, MS2 single point, 5 runs (light settings): from 15 s (1 atom, 14×14×14 k-mesh) to 64 s (2 atoms, 1,372 k-points, spin-polarised) on 4 vCPUs (AMD EPYC), summing to 3.2 min.", "The learned potential PET-OMat, finite-difference Hessian to precondition DFT's relaxation, 2 runs (1 atom): 7 to 9 s each on 4 vCPUs (AMD EPYC).", "VASP, MS2 relaxation, 2 runs (1 atom): 36 s (20×20×20 k-mesh, 2 steps) and 37 s (15×15×15 k-mesh, 3 steps) on 4 vCPUs (AMD EPYC).", "VASP, MS2 single point with band energies (1 atom, 15×15×15 k-mesh, bands at 232 k-points): 30 s on 4 vCPUs (AMD EPYC).", "Together these used 21 vCPU-minutes."]}}